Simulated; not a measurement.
{"formula": "Lu(SeO3)F", "space_group": "P2_1/m", "property": "point defect", "of": {"defect": "F on O's site", "site": ["O", "2e", 0.0809, 0.25, 0.4732]}, "method": {"name": "r²SCAN supercell at one k-point, searched from several starting structures in PBEsol, corrected for its size, and set against HSE06's band edges", "program": "VASP 6.6.1, with our DFT code for the band edges and the permittivity, and pydefect 0.10.1 for the correction"}, "notes": ["Charges from +1 to −1 were calculated, in a supercell of 48 atoms whose images lie 9.5 Å apart. There, at one mean-value k-point, away from Γ, VASP relaxed twelve defect structures with PBEsol, and then, with r²SCAN, the best at each charge that the defect held. A relaxation stops, often at its first step in the second functional, once it is predicted to gain under 4 meV more in the first or 8 meV in the second, and that gain is counted. One that runs out of steps may have up to 50 meV left. The size correction (after Kumagai and Oba) uses a static permittivity of 4.9 to 10.1 by axis. Of two sites it is on the one that is lowest at a charge of +1, by 0.12 eV in PBEsol. Its other charges were started only there, and on another site its levels may differ.", "The remaining notes are on the crystal's structure and ground state.", "The gap in r²SCAN is typically 20 to 30% too narrow, by our tests."], "caution": "Some of these results are doubtful; see the notes after them.", "structure": {"cell": {"a": 4.304, "b": 6.89, "c": 6.485, "beta": 95.08}, "sites": [["Lu", "2e", 0.0382, 0.25, 0.129], ["Se", "2e", 0.8181, 0.25, 0.6472], ["O", "2e", 0.0809, 0.25, 0.4732], ["O", "4f", 0.0499, 0.5725, 0.1796], ["F", "2e", 0.5372, 0.25, 0.1368]], "relaxed_in": "r²SCAN", "starting_structure": "a calculated one from the Materials Project"}, "values": {"host_band_gap_eV": 5.41, "stable_charges": [1, 0, -1], "transition_levels": [{"charges": "+1/0", "above_valence_band_eV": 2.24, "below_conduction_band_eV": 3.17}, {"charges": "0/-1", "above_valence_band_eV": 3.26, "below_conduction_band_eV": 2.15}], "formation_energy_with_fermi_level_at_valence_band_top_eV": {"+1": -0.82, "0": 1.42, "-1": 4.67}, "formation_energy_with_fermi_level_in_mid_gap_eV": 1.42, "growth_for_these_energies": {"favours_the_defect": "most", "chemical_potentials_from_elements_at_0_K_eV": {"F": -2.81, "O": -1.1}, "in_equilibrium_with": ["O₂ gas at 1000 K and 1 bar", "elemental Se", "solid LuF₃ (structure by analogy)", "solid Lu₃(SeO₃)₄F"]}, "opposite_growth": {"chemical_potentials_from_elements_at_0_K_eV": {"F": -3.07, "O": -1.1}, "in_equilibrium_with": ["O₂ gas at 1000 K and 1 bar", "solid LuF₃ (structure by analogy)", "solid Lu₃O₂F₅ from the Materials Project"], "adds_to_formation_energy_eV": 0.26}, "unpaired_electrons": {"+1": 0, "0": 1, "-1": 0}, "capture_of_a_carrier": {"charge_before": 1, "captures": "electron", "zero_phonon_line_eV": 3.17, "relaxation_energy_eV": 2.12, "mean_phonon_energy_meV": 59, "huang_rhys_factor": 36.1, "classical_barrier_to_nonradiative_capture_eV": 0.13, "emission_peak_if_radiative_eV": 1.05, "emission_width_at_300_K_eV": 0.92}}, "ground_state": {"method": "r²SCAN", "program": "our DFT code", "energy_above_hull_meV_per_atom": 2, "magnetic_order": "none"}, "notes_on_the_results": {"notes": ["Aligned by the mean electrostatic potential, HSE06's valence-band top lies 0.61 eV below r²SCAN's, and its conduction-band bottom 0.48 eV above r²SCAN's, whose gap is 4.32 eV with the supercell's settings. Unless it is said below, a deep level stays put while those edges move, so its depth changes by that edge's shift.", "At a charge of +1, it has 1 Se at 1.88 Å and 1 Lu at 2.32 Å, where O had 1 Se at 1.67 Å and 1 Lu at 2.22 Å. At a charge of 0, with one unpaired electron and 60% of the atoms' spin on one Se, it has 1 Lu at 2.08 Å and 1 Se at 2.53 Å, where O had 1 Se at 1.67 Å and 1 Lu at 2.22 Å, and lies 0.4 Å off the site. At a charge of −1, it has 1 Lu at 2.09 Å, where O had 1 Se at 1.67 Å and 1 Lu at 2.22 Å (of which 1 Se is now 3.24 Å away), and lies 1.2 Å off the site.", "These energies put the crystal 2 meV per atom above its competing phases of other formulas, which is within the functional's error, so it is taken as level with them, which narrows the chemical potentials' range or fixes them.", "At a charge of +1 the defect can capture an electron from the conduction-band bottom, which frees 3.17 eV. The atoms then move, by 4.7 amu^½ Å in mass-weighted distance, and give 2.12 eV to phonons, so the emission peaks at 1.05 eV. Of that relaxation, 0.44 eV is the correction for the cell's size, mostly for the ions' polarisation beyond it. The motion and its forces are only those within the cell. By the forces that set off that motion, the phonons' mean energy is 59 meV, and so the Huang–Rhys factor is 36. That makes the band 0.83 eV wide at half its height in the cold, and 0.92 eV at 300 K. The two states' parabolas cross 0.13 eV up, which is the classical barrier to capture without light. Any error in HSE06's gap passes into these energies. Stiff modes rule the phonons' mean energy, so the Huang–Rhys factor is a lower bound. The electron is taken from its band's edge, though by this method it first traps itself in this crystal, by 1.26 eV, which would lower the zero-phonon line by as much. In our tests in GaN, this method's emission peaks were 0.15 to 0.9 eV too low.", "F₂ and O₂ are taken as no richer than at 1000 K and 1 bar, and all else is at 0 K. With the Fermi level less than 0.82 eV above the valence-band top, or less than 0.74 eV below the conduction-band bottom, its energy is below zero, so it would form until it had pushed the Fermi level back.", "Only the nearest neighbours are listed, so longer bonds may be left out. HSE06 often makes so wide a gap too narrow, by a few tenths of an eV or, in the widest, by over 2 eV, so levels may lie further from one edge or both than is given, and one just inside the true gap may be missed. The edges' error also passes into the formation energies of charged states, and of those with a shallow or localised carrier.", "Another form of this crystal is 1 meV per atom lower, so this one may be unstable to a distortion that this supercell can't hold."], "on_the_method": {"known_error": "This sort of defect wasn't checked systematically, but donors' levels deeper than 0.1 eV were 0.4 eV from measured ones on average, and anion vacancies' 0.6 eV; formation energies were 0.5 eV off for Schottky and Frenkel pairs, nearly all in halides, and a like calculation of neutral oxygen vacancies was 0.8 eV off."}}, "run_times": {"this_property": ["Our DFT code, r²SCAN single point (12 atoms, 48 k-points): 7 s on 4 vCPUs (AMD EPYC).", "Our DFT code, HSE06 single point with band energies (12 atoms, 36 k-points, bands at 2 k-points): 46 s on 16 vCPUs (Intel Xeon).", "Our DFT code, r²SCAN single point with band energies (12 atoms, 112 k-points, bands at 4 k-points): 7 s on 4 vCPUs (AMD EPYC).", "Our DFT code, r²SCAN DFPT Γ-point phonons, permittivity and Born charges with their ground state (12 atoms, 48 k-points, further k-points of its own for the field's response): 30 s on 16 vCPUs (AMD EPYC).", "pydefect, finite-size charge corrections, 12 runs: 2 to 3 s each on 4 vCPUs, summing to 29 s.", "Its runs, timed or not, include those on the perfect crystal, and any on an element, but not those behind its hull of competing phases."]}}